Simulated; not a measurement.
{"formula": "HoTe3", "space_group": "Cmcm", "property": "relaxed structure and formation energy", "method": {"name": "r²SCAN+rVV10", "program": "our DFT code", "known_error": "On layered crystals in our tests, it missed measured formation enthalpies by 0.08 eV per atom and volumes by 1.9% on average. Its competing phases and elements may have used one too. Put on one zero, their energies agreed within 0.13 meV per atom in nine of ten, but about one magnetic run in fifty ended in another state."}, "notes": ["The values with spin–orbit coupling rest on a further run, with no atom moved. All the others leave it out. In our tests on six compounds, our DFT code and VASP differed by 0.01 eV per atom on average in the coupling's effect on the formation energy. The coupling's change in the states at the Fermi level is from a coarse mesh of k-points, which in our tests left it up to 0.06 per eV per atom off.", "The hull is built from a list of measured and predicted phases of these elements, in the same method. Most of those were relaxed by a learned potential and then loosely by DFT, which in a few left the potential's cell as it was.", "The states at the Fermi level are averaged over about 0.1 eV.", "A label such as Te1 counts that element's sites, in the structure's order.", "Our list of phases has no other structure of this formula, so none was compared.", "Ho is calculated as trivalent, with its 4f electrons held in the core, so their moment and levels are left out. Its PAW file is pslibrary's, regenerated with an added f projector that was set by agreement with VASP.", "Its values with spin–orbit coupling are our DFT code's without it, plus the changes that VASP finds in r²SCAN, since our DFT code can't add it with our PAW files that hold 4f electrons in the core."], "values": {"formation_energy_eV_per_atom": -1.058, "energy_above_hull_meV_per_atom": 0, "band_gap_eV": 0.0, "states_at_fermi_level_per_eV_per_atom": 0.2, "unenhanced_sommerfeld_coefficient_mJ_per_K2_per_mol_of_atoms": 0.48, "density_g_per_cm3": 7.69, "volume_Å3_per_atom": 29.58, "magnetic_order_without_4f_moments": "none", "formation_energy_with_spin_orbit_eV_per_atom": -1.046, "band_gap_with_spin_orbit_eV": 0.0, "states_at_fermi_level_with_spin_orbit_per_eV_per_atom": 0.24, "dimensions_of_bonding": 2, "is_polar": false, "nearest_neighbours_Å": {"Te–Te": 3.04, "Ho–Te": 3.16}, "neighbours": {"Ho": "9 Te at 3.16 to 3.30 Å", "Te1": "5 Ho (1 at 3.16 and 4 at 3.18 Å)", "Te2": "4 Te at 3.04 Å and 2 Ho at 3.27 Å", "Te3": "4 Te at 3.04 Å and 2 Ho at 3.30 Å"}, "lowest_mixture_of_other_formulas": [{"formula": "Ho2Te5", "space_group": "Cmcm", "share_of_atoms": 0.875, "formation_energy_eV_per_atom": -1.183, "structure_is_from": "the Materials Project"}, {"formula": "Te", "share_of_atoms": 0.125}], "energy_above_that_mixture_meV_per_atom": -22}, "measured": ["Measured at 300 K: a = 4.286 Å, b = 25.304 Å and c = 4.288 Å (Malliakas and Kanatzidis, Journal of the American Chemical Society, 2006; COD 4110939). The relaxed volume is 1.8% larger. In the measured cell, the relaxed fractional coordinates put every atom within 0.04 Å of its measured place.", "The measured magnetic order is antiferromagnetic, in a collinear up-up-down-down pattern within each layer, at 1.5 K, by neutron diffraction, on a single crystal (Yun et al., arXiv:2602.16261, 2026). The calculation holds the 4f electrons of Ho in the core, and so leaves out their moments.", "A real order can be non-collinear, or repeat over a longer distance than any of the few arrangements that are calculated.", "Measured: volume 29.07 Å³/atom (300 K, diffraction)."], "structure": {"cell": {"a": 4.255, "b": 25.567, "c": 4.351}, "sites": [["Ho", "4c", 0, 0.1703, 0.25], ["Te", "4c", 0, 0.2941, 0.25], ["Te", "4c", 0, 0.5731, 0.25], ["Te", "4c", 0, 0.9267, 0.25]], "relaxed_in": "r²SCAN+rVV10", "before_relaxation": {"source": "a measured one from the Crystallography Open Database", "space_group": "Cmcm", "cell": {"a": 4.286, "b": 25.304, "c": 4.288}, "sites": [["Ho", "4c", 0, 0.1701, 0.25], ["Te", "4c", 0, 0.2945, 0.25], ["Te", "4c", 0, 0.5718, 0.25], ["Te", "4c", 0, 0.9283, 0.25]]}}, "notes_on_the_results": {"notes": ["DFT reaches this structure both by itself and after a learned potential has taken the relaxation's first steps. No distortion of lower symmetry was looked for, except any that an order of spins or orbitals brings, so the crystal may be unstable against one.", "The strongest bonds, judged by their lengths, form layers, and the shortest contact between those is Te–Te at 4.31 Å.", "The formation energy is relative to hcp Ho (with weak ferromagnetic 5d moments in r²SCAN+rVV10; another order or stacking of that metal may lie slightly lower) and trigonal Te.", "Formation energies here have false steps from one lanthanide to the next. The energy above the hull mostly cancels these steps. These calculations overstate the lanthanides' contraction. In our r²SCAN tests against measured cells, insulators' volumes were typically 2% too large with Pr or Nd and 1 to 2% too small with Dy to Tm, against 0.5% too large with Y, La or Lu.", "No lower state came from starting with parallel spins."]}, "run_times": {"relaxation_and_ground_state": ["Our DFT code, r²SCAN+rVV10 single point, 5 runs (8 atoms): from 5 s (160 k-points, light settings) to 18 s (160 k-points, spin-polarised, light settings) on 4 vCPUs (AMD EPYC), summing to 57 s.", "Our DFT code, r²SCAN+rVV10 relaxation, 3 runs (8 atoms): from 8 s (80 k-points, 5 steps) to 19 s (480 k-points, 7 steps) on 16 vCPUs (AMD EPYC), summing to 42 s.", "Our DFT code, r²SCAN+rVV10 relaxation (8 atoms, 80 k-points, 4 steps): 15 s on 4 vCPUs (AMD EPYC).", "Our DFT code, r²SCAN+rVV10 single point with band energies (8 atoms, 243 k-points, bands at 177 k-points): 9 s on 16 vCPUs (AMD EPYC)."]}}